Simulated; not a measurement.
{"formula": "Na3US4", "space_group": "Cmmm", "property": "effective masses", "method": {"name": "r²SCAN without spin–orbit coupling or phonons, as the bare bands' conductivity masses, averaged over each edge's carriers at 300 K", "program": "The DFT code and BoltzTraP2 26.3.1"}, "notes": ["A carrier's mass is the harmonic mean over directions.", "The distance to the next band is the least at one k-point, among the states within 0.1 eV of the edge.", "The moments are held in their order, which a real crystal may have lost at 300 K. Another order, even of nearly the same energy, can halve or double a heavy mass.", "Values are capped at 50 mₑ. A heavier mass is only rough, and the interpolation's noise can make it far too light.", "In reality an actinide's 5f bands are much changed by spin–orbit coupling and by correlation, which are left out, so the figures for any edge that is made of them are only a rough guide.", "The remaining notes are on the crystal's structure and ground state.", "A partly filled 5f shell has several states in r²SCAN, and a calculation can end in one that is up to 0.1 eV per atom above the lowest, with another gap and another ranking of the magnetic orders.", "The ground state's moments on uranium are the spins alone, without the orbital moments that spin–orbit coupling brings. The real moments on uranium, and their order, may be quite different, or they may vanish.", "r²SCAN puts the filled 5f levels of uranium too high and the empty ones too low, so the real gap may be much wider than r²SCAN's.", "With spin–orbit coupling a gap in r²SCAN is usually too narrow, so it needn't be nearer the real one than the gap without.", "r²SCAN can choose the wrong magnetic order, or give one to a crystal that really has none."], "caution": "Some of these results are doubtful; see the notes after them.", "values": {"electron_mass_mₑ": 19, "electron_masses_by_direction_mₑ": {"along c": 14, "along a": 20, "along b": 29}, "electron_density_of_states_mass_mₑ": 9.5, "effective_density_of_conduction_states_at_300_K_per_cm3": 7.3e+20, "distance_to_the_next_conduction_band_of_its_spin_eV": 0.0, "hole_mass_mₑ": "over 50", "hole_masses_by_direction_mₑ": {"along c": "over 50", "along b": "over 50", "along a": "over 50"}, "hole_density_of_states_mass_mₑ": 31, "effective_density_of_valence_states_at_300_K_per_cm3": 4.3e+21, "distance_to_the_next_valence_band_of_its_spin_eV": 0.27}, "structure": {"cell": {"a": 8.026, "b": 11.157, "c": 4.047}, "sites": [["Na", "2a", 0, 0, 0], ["Na", "4f", 0.25, 0.25, 0.5], ["U", "2b", 0.5, 0, 0], ["S", "4h", 0.2749, 0, 0.5], ["S", "4i", 0, 0.2735, 0]], "relaxed_in": "r²SCAN", "starting_structure": "a calculated one, made by putting other elements into a structure from the Materials Project or the Crystallography Open Database and relaxing it with the learned potential PET-OMat"}, "ground_state": {"method": "r²SCAN", "program": "dft", "energy_above_hull_meV_per_atom": 27, "magnetic_order": "antiferromagnetic"}, "notes_on_the_results": {"notes": ["Holes: 300 mₑ along c, 650 along b and 1000 along a, with a harmonic mean of 510. Their density-of-states mass, with all bands and valleys, is 31.0 mₑ. At the edge's own wavevector, the next band of its spin lies 0.58 eV lower. Among the states within 0.1 eV of the edge, that vertical distance falls to about 0.27 eV.", "HSE06 puts a band edge in another valley, so the masses may differ from these.", "The gap of these bands, 1.08 eV, is well under HSE06's, 2.30, so their edges may be other states than the real ones, or have other shapes.", "The magnetic cell is twice as large as the crystal's primitive cell. That folds the bands, so the next band can be the same one, brought from another wavevector.", "The remaining notes are on the crystal's structure and ground state.", "The crystal lies 27 meV per atom above another structure of this formula, one from Alexandria in space group P2/c."], "on_the_method": {"known_error": "We have no test on magnets or on bands as narrow as its electrons' and holes', whose masses depend strongly on the functional, and whose real carriers often hop as small polarons."}}, "run_times": {"this_property": ["r²SCAN single point with band energies, 5 runs (16 atoms, 128 k-points, spin-polarised): from 10 s (bands at 1 k-point) to 68 s (bands at 320 k-points) on 16 vCPUs, summing to 2.4 min.", "BoltzTraP2, band interpolation and Boltzmann transport (16 atoms, 12 bands, 183 irreducible k-points): 7 s on 4 vCPUs (AMD EPYC).", "Together these used 38 vCPU-minutes."]}}